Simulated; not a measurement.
{"formula": "Sr3ScTi2O9", "space_group": "P-3m1", "property": "magnetocrystalline anisotropy and orbital moments", "method": {"name": "r²SCAN with spin–orbit coupling, by second variation with a local stand-in for r²SCAN's exchange–correlation kernel in the spins' response", "program": "dft", "known_error": "On 20 ferromagnetic metals in our tests, given their measured structures and orders, it had the measured easy direction for 15 and the anisotropy constant within a factor of two for 10, but another order can reverse its sign."}, "notes": ["These values belong to the calculated collinear order, which may well not be the real one, and another order would have others.", "The finest k-mesh has 2,304 points, with 110 empty bands and a smearing of 0.1 eV.", "An element's sites are numbered as they come in the structure.", "The remaining notes are on the crystal's structure and ground state.", "r²SCAN can give a metal moments that are too large, or that the real one lacks, and can choose the wrong order."], "caution": "The crystal's structure or ground state is in some doubt; see the notes after the results.", "structure": {"cell": {"a": 5.615, "c": 6.89}, "sites": [["Sr", "1a", 0, 0, 0], ["Sr", "2d", "1/3", "2/3", 0.3293], ["Sc", "1b", 0, 0, 0.5], ["Ti", "2d", "1/3", "2/3", 0.8314], ["O", "3e", 0.5, 0, 0], ["O", "6i", 0.1716, 0.8284, 0.6752]], "relaxed_in": "r²SCAN", "starting_structure": "a calculated one from the Alexandria database"}, "values": {"anisotropy_constant_MJ_per_m3": null}, "ground_state": {"method": "r²SCAN", "program": "dft", "energy_above_hull_meV_per_atom": 38, "magnetic_order": "ferromagnetic", "kind_of_order_is_decided_in_this_method": false}, "notes_on_the_results": {"notes": ["None of the figures below is given as a value, since it is an oxide or a halide that comes out as a metal, which is often false and then spoils the anisotropy.", "Spin–orbit coupling is added to the collinear state by second variation. In r²SCAN the spin moments within atomic spheres are O1 0.13, O2 0.10 μB. The net spin moment gives μ₀M = 0.06 T.", "The easy axis comes out as c. Spins at right angles to it, along a, cost 0.0000 meV per magnetic atom more, so K = 0.0003 MJ/m³, to within about 0.0003 from the k-points and their smearing.", "Orbital moments within atomic spheres are all under 0.002 μB.", "The remaining notes are on the crystal's structure and ground state.", "The magnetic order is undecided, since the lowest states are too close to rank with confidence.", "The ground state's Fermi level lies about 0.3 eV below a gap of about 2.8 eV, with 1 hole between them for every 15 atoms. The crystal's carriers and moments are those of holes in its anions' p bands. A functional without exact exchange spreads such holes too far, and so can a hybrid on the same symmetric structure. A real crystal would probably trap them, on single anions or in bonds between two, and not be a magnetic metal."]}, "run_times": {"this_property": ["r²SCAN single point with force-theorem magnetic anisotropy, 2 runs (15 atoms, 288 k-points, spin-polarised): 37 s and 96 s (2,304-point k-mesh for the non-self-consistent bands) on 16 vCPUs (AMD EPYC).", "pymatgen, Ewald sums of magnetic dipoles: 1 s on 4 vCPUs (AMD EPYC).", "Together these used 36 vCPU-minutes."]}}